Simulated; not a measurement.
{"formula": "Sc2Fe2Ge2C", "space_group": "C2/m", "property": "magnetic ground state among collinear orders", "method": {"name": "r²SCAN", "program": "dft", "known_error": "On metals of V to Ni other than oxides and halides in our tests, it told rightly whether a magnet has a net moment or is an antiferromagnet in 82 of 96, made strong magnets' net moments 14% too large on average, and gave moments to 13 of 22 that have no magnetic order. Its competing phases and elements may have used one too. Put on one zero, their energies agreed within 0.13 meV per atom in nine of ten, but about one magnetic run in fifty ended in another state."}, "notes": ["The moments are spins alone, and a site's is that within a sphere whose radius is about 0.4 of its atom's shortest bond.", "r²SCAN can give a metal moments that are too large, or that the real one lacks, and can choose the wrong order."], "caution": "Some of these results are doubtful; see the notes after them.", "values": {"magnetic_order": "antiferromagnetic", "kind_of_order_is_decided_in_this_method": true, "net_moment_μB_per_formula_unit": 0.0, "site_moments_μB": {"Fe": [2.17, -2.17], "Ge": [0.04, -0.04]}, "list_of_orders": [{"order": "the ground state's order (spins opposed in none of the Fe–Fe pairs at 2.55 Å, all at 3.68 Å and all at 5.49 Å)", "energy_meV_per_magnetic_atom": -131}, {"order": "spins opposed in none of the Fe–Fe pairs at 2.55 Å, all at 3.68 Å and 2/3 at 5.49 Å", "energy_meV_per_magnetic_atom": -116}, {"order": "parallel spins", "energy_meV_per_magnetic_atom": 0}, {"order": "spins opposed in none of the Fe–Fe pairs at 2.55 Å, none at 3.68 Å and 1/3 at 5.49 Å", "energy_meV_per_magnetic_atom": 26}, {"order": "spins opposed in all of the Fe–Fe pairs at 2.55 Å, all at 3.68 Å and 1/3 at 5.49 Å", "energy_meV_per_magnetic_atom": 55}]}, "structure": {"cell": {"a": 10.391, "b": 3.583, "c": 6.722, "beta": 124.36}, "sites": [["Sc", "4i", 0.4391, 0, 0.7249], ["Fe", "4i", 0.2003, 0, 0.0764], ["Ge", "4i", 0.1442, 0, 0.6589], ["C", "2a", 0, 0, 0]], "relaxed_in": "r²SCAN", "starting_structure": "a calculated one, made by putting other elements into a structure from the Materials Project or the Crystallography Open Database and relaxing it with the learned potential PET-OMat"}, "ground_state": {"method": "r²SCAN", "program": "dft", "energy_above_hull_meV_per_atom": 0}, "notes_on_the_results": {"notes": ["By their coarse meshes of k-points, the list's energies can be several meV off.", "Spins are parallel out to 3.58 Å, and opposed in all of the Fe–Fe pairs at 3.68 Å and in all at 5.14 Å.", "This is the lowest state found from 32 collinear starts. The list's distances and energies, per Fe, are from rougher runs with fewer k-points, on one structure close to the final one. With the two compared states relaxed and with the full k-points, this state lies 109 meV per Fe below parallel spins. The list leaves out further states, from +123 up."]}}